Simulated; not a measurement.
{"formula": "Te", "space_group": "R-3m", "property": "electric field gradients and quadrupole couplings", "method": {"name": "r²SCAN+rVV10", "program": "dft", "known_error": "In our tests on 74 crystals, 83 quadrupole couplings of various elements lay typically 10% from the measured ones, and within 25% four times in five, though small ones can be far off."}, "notes": ["The gradients are for atoms at rest. Vzz is the tensor's principal value of largest size. A site's number counts its element's sites in the structure's order.", "Spin–orbit coupling is left out, which can move the gradients at and beside Te. In our tests it moved some heavy elements' by next to nothing, and Bi's in Bi₂Se₃ by over half.", "The remaining notes are on the crystal's structure and ground state.", "The ground state's two gaps alone don't show whether spin–orbit coupling has inverted the bands.", "With spin–orbit coupling a gap in r²SCAN+rVV10 is usually too narrow, unless the bands are inverted, so it needn't be nearer the real one than the gap without."], "caution": "The crystal's structure or ground state is in some doubt; see the notes after the results.", "values": {"sites": {"Te1": {"Vzz_1e21_V_per_m2": 4.43, "asymmetry": 0.0, "Vzz_axis": "along c"}, "Te2": {"Vzz_1e21_V_per_m2": 3.29, "asymmetry": 0.0, "Vzz_axis": "along c"}}}, "structure": {"cell": {"a": 4.192, "c": 20.224}, "sites": [["Te", "3a", 0, 0, 0], ["Te", "6c", 0, 0, 0.2428]], "relaxed_in": "r²SCAN+rVV10", "starting_structure": "a calculated one from the Open Quantum Materials Database"}, "ground_state": {"method": "r²SCAN+rVV10", "program": "dft", "energy_above_hull_meV_per_atom": 88, "magnetic_order": "none"}, "notes_on_the_results": {"notes": ["By Löwdin's projections, Te1's p orbital along the axis of Vzz holds 1.14 electrons, and the two across it 1.20 each on average; Te2's p orbital along the axis of Vzz holds 1.40 electrons, and the two across it 1.41 each on average. These counts move charge from anions to cations, so they compare only between sites with like neighbours, and to about 0.03 electron. In our tests an imbalance of under 0.2 electron followed the gradient poorly.", "The remaining notes are on the crystal's structure and ground state.", "The crystal lies 88 meV per atom above another structure of this formula, a measured one (COD 9008580) in space group P3_221, whose strongest bonds, judged by their lengths, form chains.", "In r²SCAN+rVV10, a gap as narrow as this crystal's is often half the real one, or less."]}, "run_times": {"this_property": ["r²SCAN+rVV10 single point with electric field gradients (3 atoms, 392 k-points): 5 s on 4 vCPUs (AMD EPYC).", "r²SCAN+rVV10 single point (3 atoms, 392 k-points): 6 s on 4 vCPUs (AMD EPYC).", "Together these used 44 vCPU-seconds."]}}